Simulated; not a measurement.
{"formula": "RbBaVF6", "space_group": "P3m1", "property": "refractive index and optical absorption", "method": {"name": "r²SCAN+U by independent particles, moved to HSE06's gap, without excitons, local fields, phonons or spin–orbit coupling", "program": "dft", "known_error": "We have no test on magnets, and in our tests on 54 other crystals with direct gaps over 1.2 eV, it missed the refractive index measured below the gap by 3% on average."}, "notes": ["In a magnet one shift for all transitions is crude, and those within an ion's own shell, which colour many such crystals, are missing.", "The onsets share the error of HSE06's gap. In our tests on 44 magnetic insulators of 3d metals, HSE06 missed the measured gap, mostly an edge of absorption, by 0.7 eV on average, and was usually too wide.", "The remaining notes are on the crystal's structure and ground state.", "In our tests on five chlorides and bromides, the gap in r²SCAN with a U was up to 1.5 eV too narrow. We have tested no fluoride, whose gap may be several eV too narrow.", "r²SCAN+U can choose the wrong magnetic order, or give one to a crystal that really has none."], "caution": "The crystal's structure or ground state is in some doubt; see the notes after the results.", "values": {"refractive_index_at_long_wavelengths": 1.55, "electronic_permittivity": 2.4, "refractive_index_at_589_nm": 1.56, "refractive_index_at_589_nm_by_polarisation": {"across c": 1.57, "along c": 1.54}, "birefringence_at_long_wavelengths": 0.022, "birefringence_at_589_nm": 0.023, "abbe_number": 81, "onset_of_direct_absorption_at_1_per_μm_eV": 7.11, "onset_above_band_gap_eV": 3.44, "onset_of_direct_absorption_at_10_per_μm_eV": 7.64, "direct_absorption_at_589_nm_per_μm": 0, "efficiency_of_an_ideal_solar_cell_0.5_μm_thick_by_direct_absorption_percent": 0.1}, "structure": {"cell": {"a": 5.797, "c": 4.589}, "sites": [["Rb", "1a", 0, 0, 0], ["Ba", "1b", "1/3", "2/3", 0.4377], ["V", "1c", "2/3", "1/3", 0.7346], ["F", "3d", 0.4987, 0.5013, 0.9496], ["F", "3d", 0.8258, 0.1742, 0.4943]], "relaxed_in": "r²SCAN+U (U = 1 eV on V)", "starting_structure": "a calculated one from the Alexandria database"}, "ground_state": {"method": "r²SCAN+U", "program": "dft", "energy_above_hull_meV_per_atom": 0, "magnetic_order": "ferromagnetic", "kind_of_order_is_decided_in_this_method": false}, "notes_on_the_results": {"notes": ["Every transition is moved up by 1.80 eV, which makes the least direct gap 3.70 eV, as in HSE06. The band gap in HSE06 is 3.67 eV, and without phonons nothing is absorbed between the two.", "The transition across r²SCAN+U's least direct gap, at M, is forbidden or nearly so: its Kane energy 2|p|²/m is under 0.01 eV. No transition at that point up to 3.0 eV higher has a mean Kane energy of 1 eV.", "Direct absorption that is under 1 per μm, but can still matter in a thick piece, begins at the least direct gap of 3.70 eV.", "Some polarisation reaches 1 per μm at 3.80 eV, and each has done so by 6.04 eV. But they don't all reach it at once until 7.14 eV. By axis, it is first reached at 3.80 eV across c and 6.03 eV along c.", "Up to 11 eV, the mean ε₂, smoothed by 0.1 eV, has peaks of 0.51 at 7.8 eV, 0.55 at 8.9 eV and 1.9 at 9.9 eV.", "The remaining notes are on the crystal's structure and ground state.", "The magnetic order is undecided, since the lowest states are too close to rank with confidence."]}, "run_times": {"this_property": ["HSE06 single point with band energies (9 atoms, 60 k-points, bands at 3 k-points, spin-polarised): 33 s on 16 vCPUs (AMD EPYC).", "r²SCAN+U single point with independent-particle optics (9 atoms, 384 k-points, 77 bands, k·p interpolation between the k-points, spin-polarised): 56 s on 4 vCPUs (AMD EPYC).", "r²SCAN+U single point with independent-particle optics (9 atoms, 384 k-points, 1 k-point for the optics, 24 empty bands, spin-polarised): 37 s on 4 vCPUs (AMD EPYC).", "Together these used 15 vCPU-minutes."]}}